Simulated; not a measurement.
{"formula": "LiSc(BH4)4", "space_group": "Ccc2", "property": "band gap under pressure", "method": {"name": "r²SCAN, from cells of slightly less and more volume with the shape and atoms relaxed, at 0 K", "program": "dft", "known_error": "In our tests of r²SCAN on nine mostly stiff crystals without moments, the gap's dE/d ln V was on average 1.0 eV from the measured one and its dE/dP 7 meV per GPa, though a soft crystal's error per GPa can be many times that."}, "notes": ["The remaining notes are on the crystal's structure and ground state.", "The gap in r²SCAN is typically 20 to 30% too narrow, by our tests."], "caution": "Some of these results are doubtful; see the notes after them.", "values": {"gap_slope_with_pressure_meV_per_GPa": -132, "gap_slope_with_log_volume_eV": 1.45, "least_direct_gap_slope_with_log_volume_eV": 1.43, "hydrostatic_bulk_modulus_GPa": 11.0}, "structure": {"cell": {"a": 7.929, "b": 8.878, "c": 11.776}, "sites": [["Li", "4a", 0, 0, -0.0188], ["Sc", "4b", 0, 0.5, 0.21], ["B", "8d", -0.0126, 0.2806, 0.3071], ["B", "8d", 0.2537, 0.4778, 0.0856], ["H", "8d", 0.0224, 0.1654, 0.8592], ["H", "8d", -0.051, 0.265, 0.2065], ["H", "8d", 0.1163, 0.4205, 0.0628], ["H", "8d", 0.1294, 0.3377, 0.3083], ["H", "8d", 0.108, 0.3803, 0.8438], ["H", "8d", 0.1424, 0.1211, 0.0768], ["H", "8d", 0.2253, 0.0861, 0.5239], ["H", "8d", 0.2581, 0.5217, 0.1849]], "relaxed_in": "r²SCAN", "starting_structure": "a calculated one from the Materials Project"}, "ground_state": {"method": "r²SCAN", "program": "dft", "energy_above_hull_meV_per_atom": 6, "band_gap_eV": 5.13, "magnetic_order": "none"}, "notes_on_the_results": {"notes": ["With 2% less and more volume (steps of 0.02 in ln V), and the shape and atoms relaxed, the pressure changes by +0.24 and −0.20 GPa, which is a bulk modulus of 11.0 GPa. Each 1% of volume changes a by 0.18%, b by 0.49% and c by 0.32%.", "The r²SCAN gap changes by −29 meV when squeezed and by +29 meV when stretched, so dE/d ln V is 1.45 eV and dE/dP is −132.3 meV per GPa.", "The least direct gap changes by −28 meV when squeezed and by +29 meV when stretched, so its dE/d ln V is 1.43 eV and its dE/dP is −130.6 meV per GPa.", "Its elastic constants didn't settle whether the structure is mechanically stable, and these results are for it with its symmetry kept."]}, "run_times": {"this_property": ["r²SCAN relaxation in a fixed cell, 6 runs (44 atoms, 100 k-points): from 9 s (1 step) to 82 s (3 steps) on 16 vCPUs, summing to 3.5 min.", "r²SCAN single point with band energies, 3 runs (44 atoms, 32 k-points, bands at 26 k-points): 6 to 24 s each on 16 vCPUs, summing to 48 s.", "Together these used 70 vCPU-minutes."]}}